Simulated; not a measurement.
{"formula": "Fe11Si5", "space_group": "Pm-3m", "property": "a calculation that gave no result", "of": {"calculation": "the vibrations' shifts with pressure"}, "method": {"name": "the vibrations' shifts with pressure, for the crystal as relaxed in r²SCAN", "program": "dft"}, "notes": ["The remaining notes are on the crystal's structure and ground state.", "r²SCAN puts the magnetic metals Cr, Fe and Co too low in energy beside many of their compounds, so one that has been made can seem unstable, most of all where that element is among its competing phases.", "r²SCAN can give a metal moments that are too large, or that the real one lacks, and can choose the wrong order."], "caution": "The crystal's structure or ground state is in some doubt; see the notes after the results.", "structure": {"cell": {"a": 5.536}, "sites": [["Fe", "3c", 0, 0.5, 0.5], ["Fe", "8g", 0.2471, 0.2471, 0.2471], ["Si", "1a", 0, 0, 0], ["Si", "1b", 0.5, 0.5, 0.5], ["Si", "3d", 0.5, 0, 0]], "relaxed_in": "r²SCAN", "starting_structure": "a calculated one from the Materials Project"}, "ground_state": {"method": "r²SCAN", "program": "dft", "energy_above_hull_meV_per_atom": 64, "magnetic_order": "ferromagnetic", "kind_of_order_is_decided_in_this_method": false}, "notes_on_the_results": {"notes": ["The force constants of the relaxed, squeezed and stretched cells couldn't all be had. The electrons, or their response, did not reach self-consistency.", "The remaining notes are on the crystal's structure and ground state.", "The magnetic order is undecided, since the lowest states are too close to rank with confidence."]}, "run_times": {"this_calculation": ["r²SCAN relaxation in a fixed cell, 3 runs (16 atoms, 9×9×9 k-mesh, spin-polarised): from 16 s (1 step) to 22 s (3 steps) on 16 vCPUs (AMD EPYC), summing to 58 s.", "r²SCAN finite-difference Γ-point phonons with their ground state, 2 runs (16 atoms, 9×9×9 k-mesh, spin-polarised): 12 to 15 min each on 16 vCPUs (AMD EPYC).", "r²SCAN finite-difference Γ-point phonons with their ground state, with its SCF unconverged, 2 runs (16 atoms, 9×9×9 k-mesh, spin-polarised): 29 to 48 min each on 16 vCPUs (AMD EPYC).", "Together these used 28 vCPU-hours."]}}